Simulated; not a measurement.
{"formula": "KGdP4O12", "space_group": "P2_1", "property": "band gap and magnetic moments under pressure", "method": {"name": "r²SCAN, from cells of slightly less and more volume with the shape and atoms relaxed, at 0 K", "program": "dft", "known_error": "In our tests of r²SCAN on nine mostly stiff crystals without moments, the gap's dE/d ln V was on average 1.0 eV from the measured one and its dE/dP 7 meV per GPa, though a soft crystal's error per GPa can be many times that, and those tests say nothing of a magnet's slopes."}, "notes": ["The remaining notes are on the crystal's structure and ground state.", "The gap in r²SCAN is typically 20 to 30% too narrow, by our tests.", "r²SCAN can choose the wrong magnetic order, or give one to a crystal that really has none."], "caution": "The crystal's structure or ground state is in some doubt; see the notes after the results.", "values": {"gap_slope_with_pressure_meV_per_GPa": 111, "gap_slope_with_log_volume_eV": -5.75, "least_direct_gap_slope_with_log_volume_eV": -5.7, "log_moment_slope_with_log_volume": 0.0, "hydrostatic_bulk_modulus_GPa": 51.9}, "structure": {"cell": {"a": 7.262, "b": 8.377, "c": 7.925, "beta": 91.75}, "sites": [["K", "2a", 0.2321, -0.0005, 0.28], ["Gd", "2a", 0.2637, 0.3146, 0.7572], ["P", "2a", 0.0644, 0.9388, 0.9033], ["P", "2a", 0.1174, 0.5673, 0.3995], ["P", "2a", 0.4, 0.7332, 0.9003], ["P", "2a", 0.4989, 0.4642, 0.3803], ["O", "2a", 0.0299, 0.7219, 0.3519], ["O", "2a", 0.038, 0.4286, 0.278], ["O", "2a", 0.0714, 0.41, 0.9628], ["O", "2a", 0.1101, 0.5106, 0.5768], ["O", "2a", 0.1818, 0.0831, 0.9272], ["O", "2a", 0.188, 0.7823, 0.8847], ["O", "2a", 0.3261, 0.5774, 0.3431], ["O", "2a", 0.3325, 0.0656, 0.6141], ["O", "2a", 0.4147, 0.5715, 0.8252], ["O", "2a", 0.4669, 0.3634, 0.5316], ["O", "2a", 0.4701, 0.7625, 0.0763], ["O", "2a", 0.4908, 0.3575, 0.2141]], "relaxed_in": "r²SCAN", "starting_structure": "a calculated one from the Materials Project"}, "ground_state": {"method": "r²SCAN", "program": "dft", "energy_above_hull_meV_per_atom": 0, "band_gap_eV": 5.04, "magnetic_order": "ferromagnetic", "kind_of_order_is_decided_in_this_method": false}, "notes_on_the_results": {"notes": ["With 2% less and more volume (steps of 0.02 in ln V), and the shape and atoms relaxed, in the same magnetic order, the pressure changes by +1.08 and −0.99 GPa, which is a bulk modulus of 51.9 GPa. Each 1% of volume changes a by 0.37%, b by 0.41% and c by 0.22%, and the angles too.", "The r²SCAN gap changes by +112 meV when squeezed and by −118 meV when stretched, so dE/d ln V is −5.75 eV and dE/dP is 110.7 meV per GPa.", "The least direct gap changes by +111 meV when squeezed and by −117 meV when stretched, so its dE/d ln V is −5.70 eV and its dE/dP is 109.7 meV per GPa.", "The integral of the spin density's size, which is 0.39 μB per atom, changes by 0.00% when squeezed and by 0.00% when stretched, so d ln m/d ln V is 0.00. The net moment doesn't change.", "The remaining notes are on the crystal's structure and ground state.", "The magnetic order is undecided, since the lowest states are too close to rank with confidence."]}, "run_times": {"this_property": ["r²SCAN relaxation in a fixed cell, 7 runs (36 atoms, 90 k-points, spin-polarised): from 1.8 min (4 steps) to 6.2 min (8 steps) on 16 vCPUs, summing to 26 min.", "r²SCAN single point with band energies, 3 runs (36 atoms, 90 k-points, bands at 37 k-points, spin-polarised): 54 to 72 s each on 16 vCPUs (AMD EPYC), summing to 3.1 min.", "Together these used 7.9 vCPU-hours."]}}